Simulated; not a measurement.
{"formula": "C12H12N4S2", "space_group": "P-1", "property": "orbital make-up of the electronic states", "method": {"name": "r²SCAN+rVV10, with Löwdin's projections of the states", "program": "our DFT code", "known_error": "In our tests on 61 crystals, our DFT code and VASP agreed within 0.05 eV on a centre and 1 point on a share nine times in ten, but another choice of orbitals often changes a share by 10 to 60% of itself, and typically moves a centre by 0.1 eV, or by 0.3 for an early metal's d and 0.7 for a metal's p."}, "notes": ["Our DFT code projects the states on free atoms' orbitals, made orthogonal by Löwdin's method, and our own script averages over energy, so counts and shares are approximate.", "A shell's centre is the mean energy of the middle 80% of its filled states, over all its element's atoms, and its marks are the means around their 10% and 90% points. Its count includes its share of the bonds, so a formally empty shell has one too.", "Energies are from the valence-band top, and states are counted down to −12 eV. A shell may have gaps between its marks, so its centre is a mean and needn't be a level. Weight in a distant band can pull a mark far out, and the centre too.", "The shares of the highest filled and the lowest empty state are means over any states that are degenerate with them. Those within 0.3 eV can differ, since a flatter band nearby can outweigh that state.", "The rest of the states lies in shells that aren't named, such as most elements' outer s, or in no orbital, as between the atoms.", "The remaining notes are on the crystal's structure and ground state.", "In a crystal of molecules, the gap in r²SCAN+rVV10 was typically 35 to 45% narrower than by G₀W₀ in our tests."], "caution": "Some of these results are doubtful; see the notes after them.", "structure": {"cell": {"a": 7.375, "b": 7.651, "c": 11.605, "alpha": 109.49, "beta": 93.87, "gamma": 97.07}, "sites": [["C", "2i", 0.0933, 0.0548, 0.0118], ["C", "2i", 0.0955, 0.5598, 0.0165], ["C", "2i", 0.0964, 0.0469, 0.5101], ["C", "2i", 0.0983, 0.5531, 0.5154], ["C", "2i", 0.1551, 0.2022, 0.1224], ["C", "2i", 0.1793, 0.095, 0.4177], ["C", "2i", 0.2054, 0.0932, 0.6226], ["C", "2i", 0.2171, 0.016, 0.9239], ["C", "2i", 0.3311, 0.3016, 0.1391], ["C", "2i", 0.3612, 0.1805, 0.4397], ["C", "2i", 0.3858, 0.1801, 0.6366], ["C", "2i", 0.3894, 0.1238, 0.9482], ["H", "2i", 0.068, 0.2439, 0.1954], ["H", "2i", 0.0828, 0.5661, 0.3458], ["H", "2i", 0.1054, 0.065, 0.3279], ["H", "2i", 0.1386, 0.4367, 0.8426], ["H", "2i", 0.1522, 0.0643, 0.7], ["H", "2i", 0.1829, 0.9017, 0.8368], ["H", "2i", 0.3006, 0.6691, 0.4368], ["H", "2i", 0.3288, 0.6057, 0.9347], ["H", "2i", 0.3809, 0.4161, 0.2246], ["H", "2i", 0.4285, 0.217, 0.3686], ["H", "2i", 0.4723, 0.2171, 0.7234], ["H", "2i", 0.4879, 0.0952, 0.8812], ["N", "2i", 0.1667, 0.5984, 0.4259], ["N", "2i", 0.1972, 0.5311, 0.9256], ["N", "2i", 0.4472, 0.2655, 0.0537], ["N", "2i", 0.4646, 0.2227, 0.5471], ["S", "2i", 0.1622, 0.7145, 0.1587], ["S", "2i", 0.2132, 0.606, 0.6552]], "relaxed_in": "r²SCAN+rVV10", "starting_structure": "a measured one from the Crystallography Open Database"}, "values": {"filled_shells": {"C 2p": {"electrons_per_atom": 2.6, "centre_eV": -5.34, "lower_mark_eV": -9.8, "upper_mark_eV": -1.7}, "H 1s": {"electrons_per_atom": 0.6, "centre_eV": -6.78, "lower_mark_eV": -10.3, "upper_mark_eV": -3.4}, "N 2p": {"electrons_per_atom": 3.7, "centre_eV": -5.29, "lower_mark_eV": -10.1, "upper_mark_eV": -1.3}, "S 3p": {"electrons_per_atom": 4.4, "centre_eV": -1.48, "lower_mark_eV": -5.1, "upper_mark_eV": -0.1}}, "shares_within_0.3_eV_of_the_valence_band_top_percent": {"S 3p": 90, "N 2p": 4, "C 2p": 3, "the rest": 2}, "shares_within_0.3_eV_of_the_conduction_band_bottom_percent": {"C 2p": 45, "N 2p": 28, "S 3p": 21, "H 1s": 1, "the rest": 5}, "shares_of_the_highest_filled_state_percent": {"S 3p": 89, "N 2p": 5, "C 2p": 4, "the rest": 2}, "shares_of_the_lowest_empty_state_percent": {"C 2p": 43, "N 2p": 28, "S 3p": 23, "the rest": 5}}, "ground_state": {"method": "r²SCAN+rVV10", "program": "our DFT code", "energy_above_hull_meV_per_atom": 189, "magnetic_order": "none"}, "notes_on_the_results": {"notes": ["What a shell has below the lowest energy that is counted, as in the 2s bands of N, O and F, is left out, so its count can be short. That limit may run through a band here, so the marks and centres of H 1s and N 2p may depend on it.", "The remaining notes are on the crystal's structure and ground state.", "Its volume ends 7% smaller than in the measured structure from which it began. The calculation leaves out thermal and zero-point expansion."]}, "run_times": {"this_property": ["Our DFT code, r²SCAN+rVV10 single point with density of states (60 atoms, 48 k-points, 320-point k-mesh for the density of states): 3.4 min on 16 vCPUs (Intel Xeon)."]}}